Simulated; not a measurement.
{"formula": "CaAg2In", "space_group": "Fm-3m", "property": "plasma frequency and Fermi velocity", "method": {"name": "r²SCAN", "program": "The DFT code and BoltzTraP2 26.3.1", "known_error": "In our tests on 28 metals, its plasma frequencies missed the measured ones by 13% in the median and were mostly too high, most of all in the magnets Fe and FeSn, at 1.7 and 2.6 times the measured."}, "notes": ["BoltzTraP2 interpolated the bands from 220 irreducible k-points. The sums over the Fermi surface are at 300 K, without spin–orbit coupling. The plasma frequency is Drude's, unscreened. All electrons are taken to have one mean free path λ, which isn't calculated. Correlations that make electrons heavier are left out."], "structure": {"cell": {"a": 7.003}, "sites": [["Ca", "4a", 0, 0, 0], ["Ag", "8c", 0.25, 0.25, 0.25], ["In", "4b", 0.5, 0.5, 0.5]], "relaxed_in": "r²SCAN", "starting_structure": "a calculated one from the Alexandria database"}, "values": {"plasma_frequency_eV": 6.42, "rms_fermi_velocity_1e5_m_per_s": 9.21, "resistivity_times_mean_free_path_1e-16_ohm_m2": 11.6}, "ground_state": {"method": "r²SCAN", "program": "dft", "energy_above_hull_meV_per_atom": 31, "magnetic_order": "none"}, "notes_on_the_results": {"notes": ["On their own k-mesh, these sums have 0.40 states per eV and atom at the Fermi level."]}, "run_times": {"this_property": ["r²SCAN single point with band energies, 5 runs (4 atoms, 8×8×8 k-mesh): from 7 s (bands at 45 k-points) to 12 s (bands at 320 k-points) on 4 vCPUs (AMD EPYC), summing to 47 s.", "BoltzTraP2, band interpolation and Boltzmann transport, 3 runs (4 atoms, 4 bands): from 7 s (45 irreducible k-points) to 8 s (220 irreducible k-points) on 4 vCPUs (AMD EPYC), summing to 22 s.", "Together these used 4.6 vCPU-minutes."]}}